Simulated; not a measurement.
{"formula": "HfGeO4", "space_group": "I4_1/a", "property": "point defect", "of": {"defect": "Al on Hf's site"}, "method": {"name": "HSE06 supercell at one k-point, with the atoms relaxed from where r²SCAN left them after a search in PBEsol, and corrected for its size, with r²SCAN's changes of energy in a larger supercell of 192 atoms", "program": "VASP 6.6.1, with our DFT code for the band gap and the permittivities, and pydefect 0.10.1 for the correction", "known_error": "Only two deep acceptors' levels were checked, which were 0.06 and 0.13 eV deeper than measured; it binds localised holes less deeply than our study in r²SCAN, by up to 2 eV in the widest gaps; those tests had no larger supercell and no relaxation in the hybrid."}, "notes": ["Charges from +3 to −1 were calculated, in a supercell of 96 atoms whose images lie 9.7 Å apart. There, at one mean-value k-point, away from Γ, VASP relaxed 31 defect structures with PBEsol, and then, with r²SCAN, the best at each charge that the defect held. A relaxation stops, often at its first step in the second functional, once it is predicted to gain under 4 meV more in the first or 8 meV in the second, and that gain is counted. One that runs out of steps may have up to 50 meV left. The size correction (after Kumagai and Oba) uses a static permittivity of 13.9 to 17.3 by axis.", "This Al has no valence electron left to give once the defect's charge is −1, so at +3 the further holes are on the host's atoms. Only the nearest neighbours are listed, so longer bonds may be left out.", "The remaining notes are on the crystal's structure and ground state.", "The gap in r²SCAN is typically 20 to 30% too narrow, by our tests."], "caution": "Some of these results are doubtful; see the notes after them.", "values": {"host_band_gap_eV": 6.24, "stable_charges": null, "transition_levels": [{"charges": "+3/+2", "above_valence_band_eV": 1.2, "below_conduction_band_eV": 5.05}, {"charges": "+2/-1", "above_valence_band_eV": null, "below_conduction_band_eV": null}]}, "structure": {"origin_choice": 2, "cell": {"a": 4.854, "c": 10.52}, "sites": [["Hf", "4a", 0, 0.25, 0.125], ["Ge", "4b", 0, 0.25, 0.625], ["O", "16f", 0.1725, 0.0183, 0.2933]], "relaxed_in": "r²SCAN", "starting_structure": "a measured one from the Crystallography Open Database"}, "ground_state": {"method": "r²SCAN", "program": "our DFT code", "energy_above_hull_meV_per_atom": 0, "magnetic_order": "none"}, "notes_on_the_results": {"notes": ["VASP then relaxed the perfect cell and six of the defect's structures in HSE06, on the same lattice. The perfect cell's atoms hardly moved. The valence-band top is the perfect cell's highest level, moved by r²SCAN's step from its k-point to the true top. The gap of 6.24 eV is HSE06's by our DFT code on r²SCAN's structure, plus the 0.03 eV by which relaxing widened it at the cell's k-point. These values leave out spin–orbit coupling, which hardly changes the ground state's gap.", "The study in r²SCAN has these doubts. The closed shell at a charge of +1 came out unstable beside a stable open one, from whose structure it wasn't started. So a lower form or spin of it may have been missed, and its energy and levels aren't settled. By this method a hole also traps itself in the perfect crystal, by 0.50 eV, so no more than the rest of its depth binds it to the defect. The hybrid started only from its structures, so a level beside a charge of +1 isn't settled here either.", "With r²SCAN, VASP also relaxed the states that are stable or nearly so in a larger supercell, of 192 atoms whose images lie 13.7 Å apart, and corrected them likewise. That changed their energies by +0.21 eV at +3, +0.11 eV at +2, +0.04 eV at +1, −0.02 eV at 0 and +0.04 eV at −1. HSE06 wasn't run in that cell, and its energies at those charges are given the same changes.", "As the Fermi level rises through the gap, the defect's charge seems to go from +3 to +2, then −1. (+3/+2) lies 1.20 eV above the valence-band top and 5.05 eV below the conduction-band bottom. (+2/−1) isn't settled, and came out 1.23 eV above the valence-band top and 5.02 eV below the conduction-band bottom. It takes more than one electron at once (negative U), and there the charge +1 lies 0.07 eV higher and 0 lies 0.33 eV higher.", "Counting from the valence-band top, the study from r²SCAN's energies, in HSE06's gap of 6.21 eV on r²SCAN's structure, has (+3/+2) at 0.99 eV; (+2/0) at 0.99 eV; (0/−1) at 1.23 eV. That study's energy at a charge of 0 isn't plain r²SCAN's, whose self-interaction tends to spread a carrier. The trapped hole's energy is taken from its orbital, as calculated in the same structure without that carrier. Not all of that study's levels are settled.", "At a charge of −1, it has 6 O at 1.94 to 2.08 Å, where Hf had 8 O at 2.13 to 2.26 Å (of which 2 O are now 2.63 Å away), and lies 0.3 Å off the site. At a charge of +2, with one unpaired electron and 89% of the atoms' spin on two O, it has 6 O at 1.83 to 1.99 Å, where Hf had 8 O at 2.13 to 2.26 Å (of which 2 O are now 2.73 to 2.85 Å away), and lies 0.6 Å off the site, and one O atom has moved 1.2 Å off its site, and two O have formed a bond of 1.32 Å. At a charge of +3, it has 6 O at 1.81 to 1.99 Å, where Hf had 8 O at 2.13 to 2.26 Å (of which 2 O are now 2.75 to 2.78 Å away), and lies 0.6 Å off the site, and one O atom has moved 1.3 Å off its site, and two O have formed a bond of 1.41 Å.", "At a charge of +1 it can rearrange, but the best such structure that was found misses being stable by 0.07 eV where it comes nearest: it has 6 O at 1.87 to 2.01 Å, where Hf had 8 O at 2.13 to 2.26 Å (of which 2 O are now 2.79 to 2.90 Å away), and lies 0.5 Å off the site, and one O atom has moved 1.4 Å off its site, and two O have formed a bond of 1.45 Å.", "The defect's own relaxation in HSE06 gained 0.15 eV at +3, 0.27 eV at +2, 0.07 eV at +1, 0.02 eV at 0 and 0.01 eV at −1. With self-interaction taken out, the study in r²SCAN traps a hole 1.23 eV from the valence-band top, at a charge of 0. Methods can differ by half an eV or more on such a carrier, even on one structure.", "The following capture's numbers are only for information, and aren't settled, since one of its two states isn't counted as stable. At a charge of 0 the defect can capture an electron from the conduction-band bottom, which frees 5.35 eV. The atoms then move, by 5.5 amu^½ Å in mass-weighted distance, and give 1.28 eV to phonons, so the emission peaks at 4.07 eV. Of that relaxation, 0.34 eV is the correction for the cell's size, mostly for the ions' polarisation beyond it. The motion and its forces are only those within the cell. By the forces that set off that motion, the phonons' mean energy is 63 meV, and so the Huang–Rhys factor is 20. That makes the band 0.67 eV wide at half its height in the cold, and 0.73 eV at 300 K. The two states' parabolas cross 3.2 eV up, which is the classical barrier to capture without light. Any error in HSE06's gap passes into these energies. This capture is at the level (0/−1), 0.90 eV above the valence-band top and 5.35 eV below the conduction-band bottom. That isn't among the levels above, since the state at a charge of 0 misses being stable by 0.33 eV where it comes nearest. In that state, with one unpaired electron and 65% of the atoms' spin on one O, it has 6 O at 1.91 to 2.22 Å, where Hf had 8 O at 2.13 to 2.26 Å (of which 2 O are now 2.63 to 2.79 Å away), and lies 0.4 Å off the site.", "HSE06 often makes so wide a gap too narrow, by a few tenths of an eV or, in the widest, by over 2 eV, so levels may lie further from one edge or both than is given, and one just inside the true gap may be missed."]}, "run_times": {"this_property": ["Our DFT code, r²SCAN single point (12 atoms, 75 k-points): 5 s on 4 vCPUs (Intel Xeon 6975P-C).", "Our DFT code, HSE06 single point with band energies (12 atoms, 4×4×4 k-mesh, bands at 2 k-points): 31 s on 16 vCPUs (AMD EPYC).", "Our DFT code, r²SCAN single point with band energies (12 atoms, 147 k-points, bands at 4 k-points): 5 s on 4 vCPUs (Intel Xeon 6975P-C).", "Our DFT code, r²SCAN DFPT Γ-point phonons, permittivity and Born charges with their ground state (12 atoms, 75 k-points, further k-points of its own for the field's response): 48 s on 4 vCPUs (Intel Xeon 6975P-C).", "pydefect, finite-size charge corrections, 54 runs: 2 to 5 s each on 4 vCPUs, summing to 2.5 min.", "Its runs, timed or not, include those on the perfect crystal, and the semilocal search for the defect's structures."]}}